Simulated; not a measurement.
{"formula": "MgZnV2O6", "space_group": "Cm", "property": "magnetic ground state among collinear orders", "method": {"name": "r²SCAN+U (U = 1 eV on V)", "program": "dft", "known_error": "On oxides and halides with a U in our tests, it told rightly whether a magnet has a net moment or is an antiferromagnet in 158 of 184, missed measured ordered moments by 0.3 μB on average, and gave an order to 10 of 11 that really have none. Its competing phases and elements may have used one too. Put on one zero, their energies agreed within 0.13 meV per atom in nine of ten, but about one magnetic run in fifty ended in another state."}, "notes": ["The moments are spins alone, and a site's is that within a sphere whose radius is about 0.4 of its atom's shortest bond.", "A label such as V1 counts that element's sites, in the structure's order.", "A U can give moments to a compound with one d electron that really has none, as it does the metal SrVO₃, and VO₂, whose ions really pair."], "caution": "Some of these results are doubtful; see the notes after them.", "values": {"magnetic_order": "ferromagnetic", "kind_of_order_is_decided_in_this_method": false, "net_moment_μB_per_formula_unit": 2.0, "magnetisation_T": 0.18, "site_moments_μB": {"V1": 0.71, "V2": 0.75, "O1": -0.06, "O2": -0.07}, "list_of_orders": [{"order": "parallel spins", "energy_meV_per_magnetic_atom": 0}, {"order": "spins opposed in none of the V1–V2 pairs at 2.99 Å, none of the V1–V1 pairs at 3.75 Å, none of the V2–V2 pairs at 3.75 Å, none of the V1–V2 pairs at 5.16 Å, all at 5.24 Å and all at 5.56 Å", "energy_meV_per_magnetic_atom": 0.3}, {"order": "spins opposed in none of the V1–V2 pairs at 2.99 Å, none of the V1–V1 pairs at 3.75 Å, none of the V2–V2 pairs at 3.75 Å, all of the V1–V2 pairs at 5.16 Å, none at 5.24 Å and all at 5.56 Å", "energy_meV_per_magnetic_atom": 1.0}, {"order": "spins opposed in half of the V1–V2 pairs at 2.99 Å, all of the V1–V1 pairs at 3.75 Å, all of the V2–V2 pairs at 3.75 Å, none of the V1–V2 pairs at 5.16 Å, half at 5.24 Å and all at 5.56 Å", "energy_meV_per_magnetic_atom": 1.1}]}, "structure": {"cell": {"a": 10.297, "b": 3.754, "c": 6.924, "beta": 101.51}, "sites": [["Mg", "2a", 0, 0, 0], ["Zn", "2a", 0.2764, 0, 0.7644], ["V", "2a", 0.347, 0, 0.2257], ["V", "2a", 0.9417, 0, 0.5611], ["O", "2a", 0.0836, 0, 0.7353], ["O", "2a", 0.1847, 0, 0.1549], ["O", "2a", 0.4026, 0, 0.5068], ["O", "2a", 0.4297, 0, 0.0056], ["O", "2a", 0.8165, 0, 0.7155], ["O", "2a", 0.9097, 0, 0.2721]], "relaxed_in": "r²SCAN+U (U = 1 eV on V)", "starting_structure": "a calculated one from the Materials Project"}, "ground_state": {"method": "r²SCAN+U", "program": "dft", "energy_above_hull_meV_per_atom": 59}, "notes_on_the_results": {"notes": ["By their coarse meshes of k-points, the list's energies can be several meV off.", "Learned potentials relaxed some other structures of this formula and put them higher, and DFT didn't calculate them, so one may still be lower.", "The magnetic order is undecided, since the lowest states are too close to rank with confidence. The values are for one of them. The pairs that O bridges at over 140° are V–O–V at 3.75 Å (141 to 151°).", "This is the lowest state found from 14 collinear starts. The list's distances and energies, per V, are from rougher runs with fewer k-points, on the structure relaxed from parallel spins. In the rougher runs, an opposed order at +1.1 meV per V has a gap in r²SCAN+U that is 0.38 eV wider than parallel spins'. The list leaves out further states, from +1.2 up.", "The electrons with a U may settle in several states, and this is the lowest that a search found in this cell."]}}